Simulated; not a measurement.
{"formula": "CaPtIn", "space_group": "Pnma", "property": "electric field gradients and quadrupole couplings", "method": {"name": "r²SCAN", "program": "dft", "known_error": "In our tests on 74 crystals, 83 quadrupole couplings of various elements lay typically 10% from the measured ones, and within 25% four times in five, though small ones can be far off."}, "notes": ["The gradients are for atoms at rest. Vzz is the tensor's principal value of largest size. A coupling is the size of eQVzz/h, for the isotope's tabulated quadrupole moment Q (Stone, IAEA, INDC(NDS)-0833, 2021).", "Spin–orbit coupling is left out, which can move the gradients at and beside Pt and In. In our tests it moved some heavy elements' by next to nothing, and Bi's in Bi₂Se₃ by over half."], "caution": "Some of these results are doubtful; see the notes after them.", "structure": {"cell": {"a": 7.283, "b": 4.389, "c": 8.403}, "sites": [["Ca", "4c", 0.0307, 0.25, 0.1775], ["Pt", "4c", 0.2685, 0.25, 0.8767], ["In", "4c", 0.1487, 0.25, 0.5649]], "relaxed_in": "r²SCAN", "starting_structure": "a measured one from the Crystallography Open Database"}, "values": {"sites": {"Ca": {"Vzz_1e21_V_per_m2": 1.54, "asymmetry": 0.03, "isotope": "43Ca", "quadrupole_coupling_size_MHz": 1.52, "highest_NQR_line_MHz": 0.325}, "Pt": {"Vzz_1e21_V_per_m2": null}, "In": {"Vzz_1e21_V_per_m2": -8.36, "asymmetry": 0.33, "Vzz_axis": "at 29° to its shortest bond (to Pt)", "isotope": "115In", "quadrupole_coupling_size_MHz": 156, "highest_NQR_line_MHz": 25.8}}}, "ground_state": {"method": "r²SCAN", "program": "dft", "energy_above_hull_meV_per_atom": 0, "magnetic_order": "none"}, "notes_on_the_results": {"notes": ["In 10²¹ V/m², Vzz comes out as +17.5 (asymmetry 0.61) at Pt. That isn't given as a value, since it's what is left of large parts that cancel, on which our codes have disagreed.", "By Löwdin's projections, In's p orbital along the axis of Vzz holds 0.86 electrons, and the two across it 0.72 each on average. These counts move charge from anions to cations, so they compare only between sites with like neighbours, and to about 0.03 electron. So small an imbalance says little about the gradient.", "At Ca, a coarser mesh of k-points may change the gradient by up to a quarter, or by 0.04 × 10²¹ V/m² where it is small."]}, "run_times": {"this_property": ["r²SCAN single point with electric field gradients (12 atoms, 720 k-points): 9 s on 16 vCPUs (AMD EPYC).", "r²SCAN single point with electric field gradients (12 atoms, 320 k-points): 16 s on 4 vCPUs (AMD EPYC).", "r²SCAN single point (12 atoms, 320 k-points): 24 s on 4 vCPUs (AMD EPYC).", "Together these used 5.1 vCPU-minutes."]}}